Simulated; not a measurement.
{"formula": "Ti9W4Co", "space_group": "P6_3/mmc", "property": "orbital make-up of the electronic states", "method": {"name": "r²SCAN, with Löwdin's projections of the states", "program": "our DFT code", "known_error": "In our tests on 61 crystals, our DFT code and VASP agreed within 0.05 eV on a centre and 1 point on a share nine times in ten, but another choice of orbitals often changes a share by 10 to 60% of itself, and typically moves a centre by 0.1 eV, or by 0.3 for an early metal's d and 0.7 for a metal's p."}, "notes": ["Our DFT code projects the states on free atoms' orbitals, made orthogonal by Löwdin's method, and our own script averages over energy, so counts and shares are approximate.", "A shell's centre is the mean energy of the middle 80% of its filled states, over all its element's atoms, and its marks are the means around their 10% and 90% points. Its count includes its share of the bonds, so a formally empty shell has one too.", "Energies are from the Fermi level, and states are counted down to −12 eV, or −17 for Ti 3d and W 5d. A shell may have gaps between its marks, so its centre is a mean and needn't be a level. Weight in a distant band can pull a mark far out, and the centre too.", "Densities of states are of both spins, and are converged to about 5%, except beside narrow peaks and in dips. Those at the Fermi level are averaged over about 0.1 eV, so beside a steep edge they take in its tail.", "The rest of the states lies in shells that aren't named, such as most elements' outer s, or in no orbital, as between the atoms. Most metals' empty p shells aren't projected on, so their neighbours' counts and shares take in part of that weight.", "These states are calculated without spin–orbit coupling, which would split W 5d.", "The remaining notes are on the crystal's structure and ground state.", "r²SCAN puts the magnetic metals Cr, Fe and Co too low in energy beside many of their compounds, so one that has been made can seem unstable, most of all where that element is among its competing phases."], "structure": {"cell": {"a": 8.211, "c": 8.087}, "sites": [["Ti", "6h", 0.54, 0.08, 0.25], ["Ti", "12k", 0.2037, 0.4074, 0.0604], ["W", "2a", 0, 0, 0], ["W", "6h", 0.883, 0.766, 0.25], ["Co", "2c", "1/3", "2/3", 0.25]], "relaxed_in": "r²SCAN", "starting_structure": "a guess, made by putting other elements into a known structure and scaling its cell"}, "values": {"filled_shells": {"Ti 3d": {"electrons_per_atom": 2.8, "centre_eV": -1.3, "lower_mark_eV": -3.1, "upper_mark_eV": -0.2}, "W 5d": {"electrons_per_atom": 5.2, "centre_eV": -2.26, "lower_mark_eV": -4.2, "upper_mark_eV": -0.6}, "Co 3d": {"electrons_per_atom": 7.9, "centre_eV": -2.23, "lower_mark_eV": -2.8, "upper_mark_eV": -1.0}}, "states_at_the_fermi_level_per_eV_per_atom": 1.05, "mean_states_per_eV_per_atom_in_ranges_from_the_fermi_level": {"−1.5 to 0 eV": 1.29, "−0.3 to 0 eV": 1.28, "0 to 0.3 eV": 0.72, "0 to 1.5 eV": 1.08}, "shares_at_the_fermi_level_percent": {"Ti 3d": 59, "W 5d": 19, "Co 3d": 3, "the rest": 19}, "states_at_the_fermi_level_per_eV_per_atom_of_its_element": {"Ti 3d": 0.97, "W 5d": 0.69, "Co 3d": 0.51}}, "ground_state": {"method": "r²SCAN", "program": "our DFT code", "energy_above_hull_meV_per_atom": 70, "magnetic_order": "none"}, "notes_on_the_results": {"notes": ["Within 1.5 eV of the Fermi level the density of states, per eV and atom and averaged over about 0.1 eV, is highest (1.59) at −0.60 eV. It stays above half of that from −2.88 to +0.13 eV, which reaches beyond those 1.5 eV. Within 1.5 eV of the Fermi level it is lowest (0.44) at +0.30 eV."]}, "run_times": {"this_property": ["Our DFT code, r²SCAN single point with density of states (28 atoms, 5×5×5 k-mesh, 800-point k-mesh for the density of states): 82 s on 16 vCPUs (Intel Xeon)."]}}